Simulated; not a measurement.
{"formula": "Ba2HIO6", "space_group": "Cm", "property": "electric field gradients and quadrupole couplings", "method": {"name": "r²SCAN", "program": "dft", "known_error": "In our tests on 74 crystals, 83 quadrupole couplings of various elements lay typically 10% from the measured ones, and within 25% four times in five, though small ones can be far off."}, "notes": ["The gradients are for atoms at rest. Vzz is the tensor's principal value of largest size. A coupling is the size of eQVzz/h, for the isotope's tabulated quadrupole moment Q (Stone, IAEA, INDC(NDS)-0833, 2021). A site's number counts its element's sites in the structure's order.", "Spin–orbit coupling is left out, which can move the gradients at and beside I. In our tests it moved some heavy elements' by next to nothing, and Bi's in Bi₂Se₃ by over half.", "Our tests had no ²H. Where water or a CH₃, NH₃ or NH₄ group turns, a measured coupling is an average, and can be far smaller.", "The remaining notes are on the crystal's structure and ground state.", "The gap in r²SCAN is typically 20 to 30% too narrow, by our tests."], "values": {"sites": {"Ba": {"Vzz_1e21_V_per_m2": 6.89, "asymmetry": 0.27, "isotope": "137Ba", "quadrupole_coupling_size_MHz": 39.3, "highest_NQR_line_MHz": 19.9}, "H": {"Vzz_1e21_V_per_m2": 3.94, "asymmetry": 0.03, "isotope": "2H", "quadrupole_coupling_size_MHz": 0.273, "highest_NQR_line_MHz": 0.207}, "I": {"Vzz_1e21_V_per_m2": 10.1, "asymmetry": 0.18, "Vzz_axis": "towards a neighbouring O", "isotope": "127I", "quadrupole_coupling_size_MHz": 167, "highest_NQR_line_MHz": 49.9}, "O1": {"Vzz_1e21_V_per_m2": 12.6, "asymmetry": 0.75, "isotope": "17O", "quadrupole_coupling_size_MHz": 7.83, "highest_NQR_line_MHz": 2.16}, "O2": {"Vzz_1e21_V_per_m2": 14.7, "asymmetry": 0.1, "isotope": "17O", "quadrupole_coupling_size_MHz": 9.08, "highest_NQR_line_MHz": 2.72}, "O3": {"Vzz_1e21_V_per_m2": 14.3, "asymmetry": 0.05, "isotope": "17O", "quadrupole_coupling_size_MHz": 8.85, "highest_NQR_line_MHz": 2.65}, "O4": {"Vzz_1e21_V_per_m2": 13.8, "asymmetry": 0.01, "isotope": "17O", "quadrupole_coupling_size_MHz": 8.52, "highest_NQR_line_MHz": 2.56}, "O5": {"Vzz_1e21_V_per_m2": 14.1, "asymmetry": 0.08, "isotope": "17O", "quadrupole_coupling_size_MHz": 8.72, "highest_NQR_line_MHz": 2.61}}}, "structure": {"cell": {"a": 7.99, "b": 8.792, "c": 5.618, "beta": 131.55}, "sites": [["Ba", "4b", 0, 0.2373, 0], ["H", "2a", 0.2187, 0, 0.6111], ["I", "2a", 0.4989, 0, 0.4946], ["O", "2a", 0.2037, 0, 0.4246], ["O", "2a", 0.2894, 0, 0.048], ["O", "2a", 0.6564, 0, 0.9266], ["O", "2a", 0.748, 0, 0.541], ["O", "4b", 0.4804, 0.2125, 0.4869]], "relaxed_in": "r²SCAN", "starting_structure": "a calculated one from the Alexandria database"}, "ground_state": {"method": "r²SCAN", "program": "dft", "energy_above_hull_meV_per_atom": 1, "magnetic_order": "none"}, "notes_on_the_results": {"notes": ["By Löwdin's projections, I's p orbital along the axis of Vzz holds 0.85 electrons, and the two across it 0.84 each on average. These counts move charge from anions to cations, so they compare only between sites with like neighbours, and to about 0.03 electron. In our tests an imbalance of under 0.2 electron followed the gradient poorly."]}, "run_times": {"this_property": ["r²SCAN single point with electric field gradients (10 atoms, 252 k-points): 30 s on 4 vCPUs (Intel Xeon).", "r²SCAN single point (10 atoms, 252 k-points): 38 s on 4 vCPUs (Intel Xeon).", "Together these used 4.5 vCPU-minutes."]}}